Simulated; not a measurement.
{"formula": "TiNiSn", "space_group": "Pnma", "property": "orbital make-up of the electronic states", "method": {"name": "r²SCAN, with Löwdin's projections of the states", "program": "our DFT code", "known_error": "In our tests on 61 crystals, our DFT code and VASP agreed within 0.05 eV on a centre and 1 point on a share nine times in ten, but another choice of orbitals often changes a share by 10 to 60% of itself, and typically moves a centre by 0.1 eV, or by 0.3 for an early metal's d and 0.7 for a metal's p."}, "notes": ["Our DFT code projects the states on free atoms' orbitals, made orthogonal by Löwdin's method, and our own script averages over energy, so counts and shares are approximate.", "A shell's centre is the mean energy of the middle 80% of its filled states, over all its element's atoms, and its marks are the means around their 10% and 90% points. Its count includes its share of the bonds, so a formally empty shell has one too.", "Energies are from the Fermi level, and states are counted down to −12 eV, or −17 for Ti 3d, Sn 5s and Sn 5p. A shell may have gaps between its marks, so its centre is a mean and needn't be a level. Weight in a distant band can pull a mark far out, and the centre too.", "Densities of states are of both spins, and are converged to about 5%, except beside narrow peaks and in dips. Those at the Fermi level are averaged over about 0.1 eV, so beside a steep edge they take in its tail.", "The rest of the states lies in shells that aren't named, such as most elements' outer s, or in no orbital, as between the atoms. Most metals' empty p shells aren't projected on, so their neighbours' counts and shares take in part of that weight.", "These states are calculated without spin–orbit coupling, which would split Sn 5p."], "caution": "The crystal's structure or ground state is in some doubt; see the notes after the results.", "values": {"filled_shells": {"Ti 3d": {"electrons_per_atom": 2.9, "centre_eV": -1.78, "lower_mark_eV": -4.7, "upper_mark_eV": -0.3}, "Ni 3d": {"electrons_per_atom": 8.9, "centre_eV": -2.12, "lower_mark_eV": -3.4, "upper_mark_eV": -0.9}, "Sn 5s": {"electrons_per_atom": 1.4, "centre_eV": -8.26, "lower_mark_eV": -9.7, "upper_mark_eV": -4.7}, "Sn 5p": {"electrons_per_atom": 3.3, "centre_eV": -3.27, "lower_mark_eV": -5.5, "upper_mark_eV": -0.9}}, "states_at_the_fermi_level_per_eV_per_atom": 0.69, "mean_states_per_eV_per_atom_in_ranges_from_the_fermi_level": {"−1.5 to 0 eV": 0.87, "−0.3 to 0 eV": 0.77, "0 to 0.3 eV": 0.61, "0 to 1.5 eV": 1.03}, "shares_at_the_fermi_level_percent": {"Ti 3d": 53, "Ni 3d": 33, "Sn 5p": 10, "the rest": 3}, "states_at_the_fermi_level_per_eV_per_atom_of_its_element": {"Ti 3d": 1.11, "Ni 3d": 0.69, "Sn 5s": 0.008, "Sn 5p": 0.21}}, "structure": {"cell": {"a": 6.494, "b": 4.169, "c": 7.313}, "sites": [["Ti", "4c", 0.0045, 0.25, 0.2338], ["Ni", "4c", 0.1325, 0.25, 0.572], ["Sn", "4c", 0.2399, 0.25, 0.9085]], "relaxed_in": "r²SCAN", "starting_structure": "a guess, made by putting other elements into a known structure and scaling its cell"}, "ground_state": {"method": "r²SCAN", "program": "our DFT code", "energy_above_hull_meV_per_atom": 232, "magnetic_order": "none"}, "notes_on_the_results": {"notes": ["Within 1.5 eV of the Fermi level the density of states, per eV and atom and averaged over about 0.1 eV, is highest (2.08) at +1.15 eV. It stays above half of that from +0.88 to +1.43 eV. Within 1.5 eV of the Fermi level it is lowest (0.37) at −0.90 eV.", "The remaining notes are on the crystal's structure and ground state.", "Started from a learned potential's guess instead, DFT relaxes the crystal into another form, with space group P6_3/mmc and 15.87 Å³ per atom, which is 40 meV per atom lower.", "The crystal lies 232 meV per atom above another structure of this formula, one from the Materials Project in space group F-43m."]}, "run_times": {"this_property": ["Our DFT code, r²SCAN single point with density of states (12 atoms, 270 k-points, 1,440-point k-mesh for the density of states): 65 s on 16 vCPUs (Intel Xeon)."]}}